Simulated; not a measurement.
{"material": "amorphous Ga₀.₆Hf₀.₄O₁.₇ on GaN", "family": "amorphous insulators on GaN and silicon carbide", "design": {"channel": "GaN", "host": "Ga", "guest": "Hf", "share": 0.4, "nitrogen": 0}, "what": "one periodic stack of amorphous Ga₀.₆Hf₀.₄O₁.₇ and GaN(0001), with two interfaces", "formula": "Ga146Hf17H18N120O82", "method": "Quenched from the melt with the learned potential PET-MAD, and partly relaxed in r²SCAN with the channel's inner planes held. The barriers use this stack's line-up, HSE06 edges for the channel, and dielectric-dependent PBE0 edges for the vibrating glass. The channel is two mirrored halves, whose backs are capped with hydrogen and face each other across a gap.", "check_against_measurements": {"summary": "Barriers for holes were compared with 18 photoemission values from three groups, mostly of simple oxides on GaN. A change of insulator within one group's values was 0.63 eV off, against 1.03 eV for predicting no change, but among the metal oxides alone it was hardly better than predicting no change. Barriers for electrons failed the same check (1.6 eV off, no better than no change), and oxynitrides, the interface's own dipole and the other properties are unchecked.", "properties": {"barrier for holes": {"bar": "missed, with an error in a change of 0.63 eV, where 0.5 was allowed and predicting no change gives 1.03", "least_change_taken_as_resolved": "0.65 eV"}}, "failed": {"barrier for electrons": "an error in a change of 1.63 eV, against a bar of 0.50 and 1.60 for predicting no change"}}, "known_limit": "Against 12 measured cases on GaN and SiC, ten of this method's conduction edges were within about 0.8 eV, as often high as low. MgO's was about 3 eV too low, and that of an oxide of Al and Ti 1.5 eV too high. So a change in the barrier for electrons between insulators was no better than predicting none.", "caveats": ["By our own rule, a cell is partly crystallised if its cations' strongest Bragg peak is over half a perfect crystal's. Glassy ones have 0.15 to 0.4 of it, and some lie between.", "The hybrid's gaps of these glasses can miss those of real films by about 2 eV either way. Silica's is 9.9 eV against a measured 8.9 (Afanas'ev and Stesmans, 2000), and MgO's barriers on GaN are 2.3 eV for holes and 0.1 for electrons, against a measured 1.2 and 2.8 (Supardan and colleagues, 2019)."], "against_photoemission": "This very pair wasn't compared. In the check's Ga₂O₃ on GaN, the insulator's conduction edge over the channel's valence edge is 0.38 eV below one group's measured value, and the barrier for holes is within 0.1 eV of one group's measured value. This design may miss by another amount.", "quench_ps": 13.8, "partly_crystallised": false, "strongest_bragg_peak_of_the_cations": 0.225, "barriers_ev": {"electrons": 0.652, "holes": 1.523}, "r2scan_gap_at_one_k_point_ev": 2.326, "largest_force_left_ev_angstrom": 0.101, "structure_from_learned_potential": {"lattice_angstrom": [[9.567, 5.524, 0.0], [-9.567, 5.524, 0.0], [0.0, 0.0, 46.216]], "sites_fractional": [["Ga", 0.999, 0.501, 0.606], ["Ga", 0.1734, 0.8338, 0.6093], ["Ga", 0.997, 0.0005, 0.6099], ["Ga", 0.1669, 0.3327, 0.6065], ["Ga", 0.3285, 0.6609, 0.6057], ["Ga", 0.3299, 0.1653, 0.6072], ["Ga", 0.4987, 0.5022, 0.6075], ["Ga", 0.6674, 0.8383, 0.6071], ["Ga", 0.4992, 0.003, 0.605], ["Ga", 0.6663, 0.3359, 0.6071], ["Ga", 0.8319, 0.6665, 0.6051], ["Ga", 0.8322, 0.167, 0.607], ["N", 0.1647, 0.6655, 0.5925], ["N", 0.3326, 0.0014, 0.5926], ["N", 0.162, 0.1647, 0.5932], ["N", 0.3323, 0.4971, 0.5925], ["N", 0.4976, 0.8324, 0.5934], ["N", 0.4986, 0.335, 0.5942], ["N", 0.6649, 0.6692, 0.593], ["N", 0.8337, 0.0022, 0.5933], ["N", 0.6674, 0.1694, 0.5928], ["N", 0.8323, 0.5001, 0.5922], ["N", 0.0037, 0.8355, 0.5955], ["N", 0.9997, 0.3333, 0.5934], ["Ga", 0.1663, 0.6669, 0.5508], ["Ga", 0.3326, 0.0, 0.5509], ["Ga", 0.1656, 0.166, 0.5513], ["Ga", 0.3332, 0.4993, 0.5506], ["Ga", 0.5001, 0.8331, 0.551], ["Ga", 0.4997, 0.3335, 0.5515], ["Ga", 0.6659, 0.6669, 0.5509], ["Ga", 0.834, 0.0005, 0.5512], ["Ga", 0.6672, 0.1673, 0.5508], ["Ga", 0.8331, 0.4997, 0.5505], ["Ga", 0.0016, 0.8347, 0.552], ["Ga", 0.0, 0.3332, 0.5511], ["N", 0.0, 0.5, 0.5371], ["N", 0.1667, 0.8333, 0.5371], ["N", 0.0, 0.0, 0.5371], ["N", 0.1667, 0.3333, 0.5371], ["N", 0.3333, 0.6667, 0.5371], ["N", 0.3333, 0.1667, 0.5371], ["N", 0.5, 0.5, 0.5371], ["N", 0.6667, 0.8333, 0.5371], ["N", 0.5, 0.0, 0.5371], ["N", 0.6667, 0.3333, 0.5371], ["N", 0.8333, 0.6667, 0.5371], ["N", 0.8333, 0.1667, 0.5371], ["Ga", 0.0, 0.5, 0.4947], ["Ga", 0.1667, 0.8333, 0.4947], ["Ga", 0.0, 0.0, 0.4947], ["Ga", 0.1667, 0.3333, 0.4947], ["Ga", 0.3333, 0.6667, 0.4947], ["Ga", 0.3333, 0.1667, 0.4947], ["Ga", 0.5, 0.5, 0.4947], ["Ga", 0.6667, 0.8333, 0.4947], ["Ga", 0.5, 0.0, 0.4947], ["Ga", 0.6667, 0.3333, 0.4947], ["Ga", 0.8333, 0.6667, 0.4947], ["Ga", 0.8333, 0.1667, 0.4947], ["N", 0.1667, 0.6667, 0.4809], ["N", 0.3333, 1.0, 0.4809], ["N", 0.1667, 0.1667, 0.4809], ["N", 0.3333, 0.5, 0.4809], ["N", 0.5, 0.8333, 0.4809], ["N", 0.5, 0.3333, 0.4809], ["N", 0.6667, 0.6667, 0.4809], ["N", 0.8333, 1.0, 0.4809], ["N", 0.6667, 0.1667, 0.4809], ["N", 0.8333, 0.5, 0.4809], ["N", 0.0, 0.8333, 0.4809], ["N", 1.0, 0.3333, 0.4809], ["Ga", 0.1667, 0.6667, 0.4385], ["Ga", 0.3333, 1.0, 0.4385], ["Ga", 0.1667, 0.1667, 0.4385], ["Ga", 0.3333, 0.5, 0.4385], ["Ga", 0.5, 0.8333, 0.4385], ["Ga", 0.5, 0.3333, 0.4385], ["Ga", 0.6667, 0.6667, 0.4385], ["Ga", 0.8333, 1.0, 0.4385], ["Ga", 0.6667, 0.1667, 0.4385], ["Ga", 0.8333, 0.5, 0.4385], ["Ga", 0.0, 0.8333, 0.4385], ["Ga", 1.0, 0.3333, 0.4385], ["N", 0.0, 0.5, 0.4247], ["N", 0.1667, 0.8333, 0.4247], ["N", 0.0, 0.0, 0.4247], ["N", 0.1667, 0.3333, 0.4247], ["N", 0.3333, 0.6667, 0.4247], ["N", 0.3333, 0.1667, 0.4247], ["N", 0.5, 0.5, 0.4247], ["N", 0.6667, 0.8333, 0.4247], ["N", 0.5, 0.0, 0.4247], ["N", 0.6667, 0.3333, 0.4247], ["N", 0.8333, 0.6667, 0.4247], ["N", 0.8333, 0.1667, 0.4247], ["Ga", 0.0, 0.5, 0.3823], ["Ga", 0.1667, 0.8333, 0.3823], ["Ga", 0.0, 0.0, 0.3823], ["Ga", 0.1667, 0.3333, 0.3823], ["Ga", 0.3333, 0.6667, 0.3823], ["Ga", 0.3333, 0.1667, 0.3823], ["Ga", 0.5, 0.5, 0.3823], ["Ga", 0.6667, 0.8333, 0.3823], ["Ga", 0.5, 0.0, 0.3823], ["Ga", 0.6667, 0.3333, 0.3823], ["Ga", 0.8333, 0.6667, 0.3823], ["Ga", 0.8333, 0.1667, 0.3823], ["N", 0.1667, 0.6667, 0.3685], ["N", 0.3333, 1.0, 0.3685], ["N", 0.1667, 0.1667, 0.3685], ["N", 0.3333, 0.5, 0.3685], ["N", 0.5, 0.8333, 0.3685], ["N", 0.5, 0.3333, 0.3685], ["N", 0.6667, 0.6667, 0.3685], ["N", 0.8333, 1.0, 0.3685], ["N", 0.6667, 0.1667, 0.3685], ["N", 0.8333, 0.5, 0.3685], ["N", 0.0, 0.8333, 0.3685], ["N", 1.0, 0.3333, 0.3685], ["H", 0.3333, 1.0, 0.3464], ["H", 0.1667, 0.1667, 0.3464], ["H", 0.3333, 0.5, 0.3464], ["H", 0.5, 0.8333, 0.3464], ["H", 0.6667, 0.6667, 0.3464], ["H", 0.6667, 0.1667, 0.3464], ["H", 0.8333, 0.5, 0.3464], ["H", 0.0, 0.8333, 0.3464], ["H", 1.0, 0.3333, 0.3464], ["Ga", 0.0048, 0.5, 0.9976], ["Ga", 0.1675, 0.8326, 0.0006], ["Ga", 0.9997, 0.0002, 1.0], ["Ga", 0.1659, 0.3283, 0.9993], ["Ga", 0.3361, 0.6668, 1.0], ["Ga", 0.3357, 0.1639, 0.0011], ["Ga", 0.4994, 0.499, 0.0004], ["Ga", 0.6681, 0.8337, 0.0011], ["Ga", 0.5017, 0.9982, 0.0014], ["Ga", 0.669, 0.3337, 0.0008], ["Ga", 0.8315, 0.6624, 0.9974], ["Ga", 0.8344, 0.1649, 0.9985], ["N", 0.1685, 0.666, 0.0132], ["N", 0.3338, 0.9966, 0.0149], ["N", 0.1684, 0.1643, 0.014], ["N", 0.331, 0.4976, 0.0134], ["N", 0.4996, 0.8309, 0.0149], ["N", 0.4999, 0.3329, 0.0143], ["N", 0.6679, 0.6659, 0.0139], ["N", 0.8351, 0.0003, 0.014], ["N", 0.6704, 0.1672, 0.014], ["N", 0.8392, 0.4999, 0.0129], ["N", 0.998, 0.8308, 0.0126], ["N", 0.9998, 0.3324, 0.0128], ["Ga", 0.1668, 0.6661, 0.0557], ["Ga", 0.3334, 0.9994, 0.0566], ["Ga", 0.1669, 0.1665, 0.0561], ["Ga", 0.3329, 0.4996, 0.0558], ["Ga", 0.4997, 0.8328, 0.0565], ["Ga", 0.5, 0.3334, 0.0563], ["Ga", 0.6673, 0.6667, 0.0558], ["Ga", 0.8338, 0.0005, 0.0561], ["Ga", 0.6678, 0.1671, 0.056], ["Ga", 0.835, 0.5006, 0.0554], ["Ga", 0.9991, 0.8325, 0.0554], ["Ga", 0.9996, 0.3333, 0.0553], ["N", 0.0, 0.5, 0.07], ["N", 0.1667, 0.8333, 0.07], ["N", 0.0, 0.0, 0.07], ["N", 0.1667, 0.3333, 0.07], ["N", 0.3333, 0.6667, 0.07], ["N", 0.3333, 0.1667, 0.07], ["N", 0.5, 0.5, 0.07], ["N", 0.6667, 0.8333, 0.07], ["N", 0.5, 0.0, 0.07], ["N", 0.6667, 0.3333, 0.07], ["N", 0.8333, 0.6667, 0.07], ["N", 0.8333, 0.1667, 0.07], ["Ga", 0.0, 0.5, 0.1124], ["Ga", 0.1667, 0.8333, 0.1124], ["Ga", 0.0, 0.0, 0.1124], ["Ga", 0.1667, 0.3333, 0.1124], ["Ga", 0.3333, 0.6667, 0.1124], ["Ga", 0.3333, 0.1667, 0.1124], ["Ga", 0.5, 0.5, 0.1124], ["Ga", 0.6667, 0.8333, 0.1124], ["Ga", 0.5, 0.0, 0.1124], ["Ga", 0.6667, 0.3333, 0.1124], ["Ga", 0.8333, 0.6667, 0.1124], ["Ga", 0.8333, 0.1667, 0.1124], ["N", 0.1667, 0.6667, 0.1262], ["N", 0.3333, 1.0, 0.1262], ["N", 0.1667, 0.1667, 0.1262], ["N", 0.3333, 0.5, 0.1262], ["N", 0.5, 0.8333, 0.1262], ["N", 0.5, 0.3333, 0.1262], ["N", 0.6667, 0.6667, 0.1262], ["N", 0.8333, 1.0, 0.1262], ["N", 0.6667, 0.1667, 0.1262], ["N", 0.8333, 0.5, 0.1262], ["N", 0.0, 0.8333, 0.1262], ["N", 1.0, 0.3333, 0.1262], ["Ga", 0.1667, 0.6667, 0.1686], ["Ga", 0.3333, 1.0, 0.1686], ["Ga", 0.1667, 0.1667, 0.1686], ["Ga", 0.3333, 0.5, 0.1686], ["Ga", 0.5, 0.8333, 0.1686], ["Ga", 0.5, 0.3333, 0.1686], ["Ga", 0.6667, 0.6667, 0.1686], ["Ga", 0.8333, 1.0, 0.1686], ["Ga", 0.6667, 0.1667, 0.1686], ["Ga", 0.8333, 0.5, 0.1686], ["Ga", 0.0, 0.8333, 0.1686], ["Ga", 1.0, 0.3333, 0.1686], ["N", 0.0, 0.5, 0.1824], ["N", 0.1667, 0.8333, 0.1824], ["N", 0.0, 0.0, 0.1824], ["N", 0.1667, 0.3333, 0.1824], ["N", 0.3333, 0.6667, 0.1824], ["N", 0.3333, 0.1667, 0.1824], ["N", 0.5, 0.5, 0.1824], ["N", 0.6667, 0.8333, 0.1824], ["N", 0.5, 0.0, 0.1824], ["N", 0.6667, 0.3333, 0.1824], ["N", 0.8333, 0.6667, 0.1824], ["N", 0.8333, 0.1667, 0.1824], ["Ga", 0.0, 0.5, 0.2248], ["Ga", 0.1667, 0.8333, 0.2248], ["Ga", 0.0, 0.0, 0.2248], ["Ga", 0.1667, 0.3333, 0.2248], ["Ga", 0.3333, 0.6667, 0.2248], ["Ga", 0.3333, 0.1667, 0.2248], ["Ga", 0.5, 0.5, 0.2248], ["Ga", 0.6667, 0.8333, 0.2248], ["Ga", 0.5, 0.0, 0.2248], ["Ga", 0.6667, 0.3333, 0.2248], ["Ga", 0.8333, 0.6667, 0.2248], ["Ga", 0.8333, 0.1667, 0.2248], ["N", 0.1667, 0.6667, 0.2386], ["N", 0.3333, 1.0, 0.2386], ["N", 0.1667, 0.1667, 0.2386], ["N", 0.3333, 0.5, 0.2386], ["N", 0.5, 0.8333, 0.2386], ["N", 0.5, 0.3333, 0.2386], ["N", 0.6667, 0.6667, 0.2386], ["N", 0.8333, 1.0, 0.2386], ["N", 0.6667, 0.1667, 0.2386], ["N", 0.8333, 0.5, 0.2386], ["N", 0.0, 0.8333, 0.2386], ["N", 1.0, 0.3333, 0.2386], ["H", 0.3333, 1.0, 0.2607], ["H", 0.1667, 0.1667, 0.2607], ["H", 0.3333, 0.5, 0.2607], ["H", 0.5, 0.8333, 0.2607], ["H", 0.6667, 0.6667, 0.2607], ["H", 0.6667, 0.1667, 0.2607], ["H", 0.8333, 0.5, 0.2607], ["H", 0.0, 0.8333, 0.2607], ["H", 1.0, 0.3333, 0.2607], ["Hf", 0.002, 0.3382, 0.6714], ["O", 0.6051, 0.1166, 0.9138], ["Ga", 0.5126, 0.6805, 0.9441], ["O", 0.1762, 0.8492, 0.8521], ["Ga", 0.7528, 0.6532, 0.7264], ["O", 0.0466, 0.6884, 0.9046], ["O", 0.9877, 0.679, 0.6933], ["Ga", 0.688, 0.8216, 0.8975], ["O", 0.516, 0.2859, 0.7949], ["O", 0.652, 0.1976, 0.7511], ["O", 0.3459, 0.6174, 0.7518], ["O", 0.1075, 0.6798, 0.7454], ["Hf", 0.2044, 0.7036, 0.9332], ["Ga", 0.1674, 0.9985, 0.9453], ["Hf", 0.9771, 0.6683, 0.777], ["Hf", 0.0735, 0.2565, 0.7903], ["Ga", 0.1545, 0.8713, 0.8905], ["O", 0.7519, 0.2681, 0.8123], ["Ga", 0.4718, 0.0408, 0.73], ["O", 0.0515, 0.5199, 0.9571], ["O", 0.7969, 0.634, 0.6444], ["O", 0.2732, 0.5911, 0.8462], ["Hf", 0.4033, 0.3544, 0.8302], ["O", 0.9885, 0.0176, 0.6496], ["O", 0.8108, 0.9903, 0.9128], ["O", 0.0157, 0.0105, 0.9594], ["O", 0.2263, 0.8257, 0.6463], ["Hf", 0.8981, 0.94, 0.7641], ["O", 0.834, 0.1447, 0.9581], ["O", 0.8379, 0.3422, 0.6917], ["O", 0.8002, 0.6232, 0.9591], ["O", 0.6133, 0.6469, 0.9142], ["Ga", 0.3406, 0.5121, 0.6714], ["O", 0.3225, 0.8748, 0.7045], ["Hf", 0.8326, 0.7933, 0.8352], ["O", 0.4995, 0.5314, 0.648], ["O", 0.1416, 0.2992, 0.9601], ["O", 0.9381, 0.7926, 0.7427], ["Ga", 0.714, 0.1334, 0.7826], ["O", 0.1396, 0.0142, 0.7016], ["Ga", 0.4903, 0.3362, 0.7038], ["O", 0.9936, 0.9711, 0.8446], ["O", 0.7739, 0.5365, 0.7591], ["Ga", 0.5604, 0.1875, 0.8256], ["O", 0.6734, 0.4933, 0.7001], ["O", 0.6502, 0.8422, 0.9617], ["O", 0.9944, 0.174, 0.6915], ["O", 0.0386, 0.271, 0.9072], ["O", 0.2471, 0.7877, 0.7997], ["O", 0.1705, 0.3434, 0.6476], ["Hf", 0.3815, 0.8284, 0.6669], ["Hf", 0.1432, 0.4112, 0.8712], ["O", 0.8302, 0.1757, 0.6476], ["Ga", 0.5068, 0.1633, 0.9432], ["O", 0.6409, 0.3303, 0.9616], ["O", 0.0571, 0.3697, 0.7607], ["O", 0.1354, 0.0038, 0.9073], ["Ga", 0.5728, 0.6647, 0.7857], ["Ga", 0.1042, 0.4061, 0.9368], ["O", 0.7612, 0.7918, 0.7938], ["O", 0.4492, 0.697, 0.692], ["O", 0.1659, 0.8335, 0.9597], ["O", 0.3399, 0.3505, 0.691], ["Ga", 0.4973, 0.7429, 0.7297], ["Ga", 0.9046, 0.5634, 0.8809], ["Hf", 0.1624, 0.5346, 0.7371], ["O", 0.5451, 0.1156, 0.8626], ["O", 0.6082, 0.6724, 0.7462], ["Ga", 0.5916, 0.2734, 0.8859], ["O", 0.3342, 0.131, 0.9614], ["Ga", 0.6353, 0.3513, 0.7625], ["O", 0.9813, 0.4885, 0.6461], ["Ga", 0.2632, 0.7535, 0.8381], ["Ga", 0.667, 0.6768, 0.661], ["O", 0.0404, 0.3167, 0.829], ["Ga", 0.9216, 0.3933, 0.8271], ["Hf", 0.6587, 0.1703, 0.6717], ["O", 0.4906, 0.2856, 0.9158], ["O", 0.538, 0.0391, 0.8001], ["Hf", 0.3167, 0.1734, 0.7726], ["O", 0.6538, 0.007, 0.6922], ["O", 0.2994, 0.1523, 0.6456], ["O", 0.2828, 0.3309, 0.7926], ["O", 0.3135, 0.8752, 0.9066], ["O", 0.8601, 0.0966, 0.7836], ["O", 0.4997, 0.7661, 0.8015], ["O", 0.2046, 0.5436, 0.908], ["Ga", 0.1366, 0.9575, 0.8274], ["O", 0.4981, 0.5144, 0.9604], ["O", 0.4674, 0.3178, 0.7437], ["Hf", 0.127, 0.8425, 0.7152], ["O", 0.326, 0.6449, 0.6454], ["O", 0.9798, 0.5361, 0.8024], ["O", 0.5138, 0.1757, 0.6993], ["O", 0.5533, 0.3343, 0.8496], ["O", 0.5153, 0.0083, 0.6453], ["O", 0.5076, 0.9032, 0.7477], ["Hf", 0.1677, 0.156, 0.6726], ["Hf", 0.8425, 0.5162, 0.6718], ["O", 0.3115, 0.0146, 0.7504], ["O", 0.3472, 0.6746, 0.9585], ["O", 0.6678, 0.7865, 0.8576], ["O", 0.2811, 0.3544, 0.8602], ["O", 0.5192, 0.5612, 0.8202], ["O", 0.6892, 0.8445, 0.647], ["O", 0.8628, 0.6545, 0.8531], ["O", 0.0982, 0.0976, 0.77], ["O", 0.5414, 0.8465, 0.9113], ["O", 0.0071, 0.8333, 0.8003], ["Ga", 0.482, 0.7067, 0.8408], ["O", 0.7445, 0.447, 0.9], ["Hf", 0.8175, 0.9782, 0.6848], ["Ga", 0.6627, 0.0047, 0.9393], ["Ga", 0.4905, 0.9586, 0.8878], ["O", 0.8282, 0.9661, 0.7287], ["O", 0.2922, 0.1164, 0.8164], ["O", 0.5168, 0.0131, 0.9621], ["Hf", 0.6466, 0.4895, 0.9351], ["Ga", 0.964, 0.1164, 0.9346], ["O", 0.6767, 0.3359, 0.6472], ["Ga", 0.4217, 0.8635, 0.7849], ["O", 0.9711, 0.4537, 0.8644], ["O", 0.4437, 0.8457, 0.854], ["O", 0.1677, 0.4841, 0.6958], ["O", 0.7564, 0.7653, 0.6943]]}, "structure_after_r2scan": {"lattice_angstrom": [[9.567, 5.524, 0.0], [-9.567, 5.524, 0.0], [0.0, 0.0, 46.216]], "sites_fractional": [["Ga", 0.0002, 0.5016, 0.6061], ["Ga", 0.1742, 0.8341, 0.6091], ["Ga", 0.9985, 0.0011, 0.6098], ["Ga", 0.1683, 0.3334, 0.6066], ["Ga", 0.3296, 0.6613, 0.6058], ["Ga", 0.3312, 0.1658, 0.6074], ["Ga", 0.4999, 0.5028, 0.6075], ["Ga", 0.6691, 0.8388, 0.6072], ["Ga", 0.5002, 0.0032, 0.6053], ["Ga", 0.6671, 0.336, 0.6073], ["Ga", 0.833, 0.6667, 0.6052], ["Ga", 0.8335, 0.1675, 0.607], ["N", 0.1659, 0.6659, 0.5926], ["N", 0.334, 0.0019, 0.5928], ["N", 0.1635, 0.1654, 0.5933], ["N", 0.3337, 0.4979, 0.5926], ["N", 0.4989, 0.8329, 0.5936], ["N", 0.4999, 0.3357, 0.5942], ["N", 0.6661, 0.6696, 0.593], ["N", 0.835, 0.0027, 0.5933], ["N", 0.6684, 0.1697, 0.593], ["N", 0.8332, 0.5002, 0.5924], ["N", 0.0045, 0.8357, 0.5955], ["N", 0.001, 0.334, 0.5935], ["Ga", 0.1664, 0.667, 0.5508], ["Ga", 0.3329, 0.0001, 0.5509], ["Ga", 0.1658, 0.1661, 0.5513], ["Ga", 0.3334, 0.4994, 0.5506], ["Ga", 0.5001, 0.8332, 0.5511], ["Ga", 0.4998, 0.3336, 0.5515], ["Ga", 0.6661, 0.667, 0.5509], ["Ga", 0.8342, 0.0005, 0.5512], ["Ga", 0.6672, 0.1674, 0.5509], ["Ga", 0.8332, 0.4997, 0.5506], ["Ga", 0.0018, 0.8348, 0.552], ["Ga", 0.0003, 0.3333, 0.5511], ["N", 0.0, 0.5, 0.5371], ["N", 0.1667, 0.8333, 0.5371], ["N", 0.0, 0.0, 0.5371], ["N", 0.1667, 0.3333, 0.5371], ["N", 0.3333, 0.6667, 0.5371], ["N", 0.3333, 0.1667, 0.5371], ["N", 0.5, 0.5, 0.5371], ["N", 0.6667, 0.8333, 0.5371], ["N", 0.5, 0.0, 0.5371], ["N", 0.6667, 0.3333, 0.5371], ["N", 0.8333, 0.6667, 0.5371], ["N", 0.8333, 0.1667, 0.5371], ["Ga", 0.0, 0.5, 0.4947], ["Ga", 0.1667, 0.8333, 0.4947], ["Ga", 0.0, 0.0, 0.4947], ["Ga", 0.1667, 0.3333, 0.4947], ["Ga", 0.3333, 0.6667, 0.4947], ["Ga", 0.3333, 0.1667, 0.4947], ["Ga", 0.5, 0.5, 0.4947], ["Ga", 0.6667, 0.8333, 0.4947], ["Ga", 0.5, 0.0, 0.4947], ["Ga", 0.6667, 0.3333, 0.4947], ["Ga", 0.8333, 0.6667, 0.4947], ["Ga", 0.8333, 0.1667, 0.4947], ["N", 0.1667, 0.6667, 0.4809], ["N", 0.3333, 1.0, 0.4809], ["N", 0.1667, 0.1667, 0.4809], ["N", 0.3333, 0.5, 0.4809], ["N", 0.5, 0.8333, 0.4809], ["N", 0.5, 0.3333, 0.4809], ["N", 0.6667, 0.6667, 0.4809], ["N", 0.8333, 1.0, 0.4809], ["N", 0.6667, 0.1667, 0.4809], ["N", 0.8333, 0.5, 0.4809], ["N", 0.0, 0.8333, 0.4809], ["N", 1.0, 0.3333, 0.4809], ["Ga", 0.1667, 0.6667, 0.4385], ["Ga", 0.3333, 1.0, 0.4385], ["Ga", 0.1667, 0.1667, 0.4385], ["Ga", 0.3333, 0.5, 0.4385], ["Ga", 0.5, 0.8333, 0.4385], ["Ga", 0.5, 0.3333, 0.4385], ["Ga", 0.6667, 0.6667, 0.4385], ["Ga", 0.8333, 1.0, 0.4385], ["Ga", 0.6667, 0.1667, 0.4385], ["Ga", 0.8333, 0.5, 0.4385], ["Ga", 0.0, 0.8333, 0.4385], ["Ga", 1.0, 0.3333, 0.4385], ["N", 0.0, 0.5, 0.4247], ["N", 0.1667, 0.8333, 0.4247], ["N", 0.0, 0.0, 0.4247], ["N", 0.1667, 0.3333, 0.4247], ["N", 0.3333, 0.6667, 0.4247], ["N", 0.3333, 0.1667, 0.4247], ["N", 0.5, 0.5, 0.4247], ["N", 0.6667, 0.8333, 0.4247], ["N", 0.5, 0.0, 0.4247], ["N", 0.6667, 0.3333, 0.4247], ["N", 0.8333, 0.6667, 0.4247], ["N", 0.8333, 0.1667, 0.4247], ["Ga", 0.0, 0.5, 0.3823], ["Ga", 0.1667, 0.8333, 0.3823], ["Ga", 0.0, 0.0, 0.3823], ["Ga", 0.1667, 0.3333, 0.3823], ["Ga", 0.3333, 0.6667, 0.3823], ["Ga", 0.3333, 0.1667, 0.3823], ["Ga", 0.5, 0.5, 0.3823], ["Ga", 0.6667, 0.8333, 0.3823], ["Ga", 0.5, 0.0, 0.3823], ["Ga", 0.6667, 0.3333, 0.3823], ["Ga", 0.8333, 0.6667, 0.3823], ["Ga", 0.8333, 0.1667, 0.3823], ["N", 0.1667, 0.6667, 0.3685], ["N", 0.3333, 1.0, 0.3685], ["N", 0.1667, 0.1667, 0.3685], ["N", 0.3333, 0.5, 0.3685], ["N", 0.5, 0.8333, 0.3685], ["N", 0.5, 0.3333, 0.3685], ["N", 0.6667, 0.6667, 0.3685], ["N", 0.8333, 1.0, 0.3685], ["N", 0.6667, 0.1667, 0.3685], ["N", 0.8333, 0.5, 0.3685], ["N", 0.0, 0.8333, 0.3685], ["N", 1.0, 0.3333, 0.3685], ["H", 0.3333, 1.0, 0.3464], ["H", 0.1667, 0.1667, 0.3464], ["H", 0.3333, 0.5, 0.3464], ["H", 0.5, 0.8333, 0.3464], ["H", 0.6667, 0.6667, 0.3464], ["H", 0.6667, 0.1667, 0.3464], ["H", 0.8333, 0.5, 0.3464], ["H", 0.0, 0.8333, 0.3464], ["H", 1.0, 0.3333, 0.3464], ["Ga", 0.0036, 0.4999, 0.9979], ["Ga", 0.1663, 0.8328, 0.0009], ["Ga", 0.9984, 0.0002, 0.0002], ["Ga", 0.1643, 0.3282, 0.9994], ["Ga", 0.3352, 0.6674, 0.0001], ["Ga", 0.3343, 0.1641, 0.0011], ["Ga", 0.498, 0.4992, 0.0004], ["Ga", 0.6667, 0.8338, 0.0011], ["Ga", 0.5004, 0.9985, 0.0016], ["Ga", 0.6675, 0.3337, 0.0008], ["Ga", 0.83, 0.6621, 0.9976], ["Ga", 0.8329, 0.1652, 0.9987], ["N", 0.1676, 0.6662, 0.0132], ["N", 0.3328, 0.9971, 0.015], ["N", 0.1674, 0.1647, 0.014], ["N", 0.3297, 0.4978, 0.0133], ["N", 0.4987, 0.8315, 0.0149], ["N", 0.4986, 0.3332, 0.0142], ["N", 0.6667, 0.6661, 0.0138], ["N", 0.8339, 0.0004, 0.014], ["N", 0.6693, 0.1676, 0.0141], ["N", 0.8379, 0.4998, 0.0129], ["N", 0.9967, 0.8309, 0.0127], ["N", 0.9987, 0.3325, 0.0129], ["Ga", 0.1667, 0.6663, 0.0558], ["Ga", 0.3333, 0.9996, 0.0566], ["Ga", 0.1669, 0.1667, 0.0561], ["Ga", 0.3327, 0.4996, 0.0558], ["Ga", 0.4996, 0.8329, 0.0566], ["Ga", 0.4997, 0.3335, 0.0563], ["Ga", 0.6672, 0.6667, 0.0559], ["Ga", 0.8335, 0.0005, 0.0561], ["Ga", 0.6678, 0.1672, 0.0561], ["Ga", 0.8347, 0.5005, 0.0554], ["Ga", 0.9988, 0.8326, 0.0555], ["Ga", 0.9994, 0.3334, 0.0554], ["N", 0.0, 0.5, 0.07], ["N", 0.1667, 0.8333, 0.07], ["N", 0.0, 0.0, 0.07], ["N", 0.1667, 0.3333, 0.07], ["N", 0.3333, 0.6667, 0.07], ["N", 0.3333, 0.1667, 0.07], ["N", 0.5, 0.5, 0.07], ["N", 0.6667, 0.8333, 0.07], ["N", 0.5, 0.0, 0.07], ["N", 0.6667, 0.3333, 0.07], ["N", 0.8333, 0.6667, 0.07], ["N", 0.8333, 0.1667, 0.07], ["Ga", 0.0, 0.5, 0.1124], ["Ga", 0.1667, 0.8333, 0.1124], ["Ga", 0.0, 0.0, 0.1124], ["Ga", 0.1667, 0.3333, 0.1124], ["Ga", 0.3333, 0.6667, 0.1124], ["Ga", 0.3333, 0.1667, 0.1124], ["Ga", 0.5, 0.5, 0.1124], ["Ga", 0.6667, 0.8333, 0.1124], ["Ga", 0.5, 0.0, 0.1124], ["Ga", 0.6667, 0.3333, 0.1124], ["Ga", 0.8333, 0.6667, 0.1124], ["Ga", 0.8333, 0.1667, 0.1124], ["N", 0.1667, 0.6667, 0.1262], ["N", 0.3333, 1.0, 0.1262], ["N", 0.1667, 0.1667, 0.1262], ["N", 0.3333, 0.5, 0.1262], ["N", 0.5, 0.8333, 0.1262], ["N", 0.5, 0.3333, 0.1262], ["N", 0.6667, 0.6667, 0.1262], ["N", 0.8333, 1.0, 0.1262], ["N", 0.6667, 0.1667, 0.1262], ["N", 0.8333, 0.5, 0.1262], ["N", 0.0, 0.8333, 0.1262], ["N", 1.0, 0.3333, 0.1262], ["Ga", 0.1667, 0.6667, 0.1686], ["Ga", 0.3333, 1.0, 0.1686], ["Ga", 0.1667, 0.1667, 0.1686], ["Ga", 0.3333, 0.5, 0.1686], ["Ga", 0.5, 0.8333, 0.1686], ["Ga", 0.5, 0.3333, 0.1686], ["Ga", 0.6667, 0.6667, 0.1686], ["Ga", 0.8333, 1.0, 0.1686], ["Ga", 0.6667, 0.1667, 0.1686], ["Ga", 0.8333, 0.5, 0.1686], ["Ga", 0.0, 0.8333, 0.1686], ["Ga", 1.0, 0.3333, 0.1686], ["N", 0.0, 0.5, 0.1824], ["N", 0.1667, 0.8333, 0.1824], ["N", 0.0, 0.0, 0.1824], ["N", 0.1667, 0.3333, 0.1824], ["N", 0.3333, 0.6667, 0.1824], ["N", 0.3333, 0.1667, 0.1824], ["N", 0.5, 0.5, 0.1824], ["N", 0.6667, 0.8333, 0.1824], ["N", 0.5, 0.0, 0.1824], ["N", 0.6667, 0.3333, 0.1824], ["N", 0.8333, 0.6667, 0.1824], ["N", 0.8333, 0.1667, 0.1824], ["Ga", 0.0, 0.5, 0.2248], ["Ga", 0.1667, 0.8333, 0.2248], ["Ga", 0.0, 0.0, 0.2248], ["Ga", 0.1667, 0.3333, 0.2248], ["Ga", 0.3333, 0.6667, 0.2248], ["Ga", 0.3333, 0.1667, 0.2248], ["Ga", 0.5, 0.5, 0.2248], ["Ga", 0.6667, 0.8333, 0.2248], ["Ga", 0.5, 0.0, 0.2248], ["Ga", 0.6667, 0.3333, 0.2248], ["Ga", 0.8333, 0.6667, 0.2248], ["Ga", 0.8333, 0.1667, 0.2248], ["N", 0.1667, 0.6667, 0.2386], ["N", 0.3333, 1.0, 0.2386], ["N", 0.1667, 0.1667, 0.2386], ["N", 0.3333, 0.5, 0.2386], ["N", 0.5, 0.8333, 0.2386], ["N", 0.5, 0.3333, 0.2386], ["N", 0.6667, 0.6667, 0.2386], ["N", 0.8333, 1.0, 0.2386], ["N", 0.6667, 0.1667, 0.2386], ["N", 0.8333, 0.5, 0.2386], ["N", 0.0, 0.8333, 0.2386], ["N", 1.0, 0.3333, 0.2386], ["H", 0.3333, 1.0, 0.2607], ["H", 0.1667, 0.1667, 0.2607], ["H", 0.3333, 0.5, 0.2607], ["H", 0.5, 0.8333, 0.2607], ["H", 0.6667, 0.6667, 0.2607], ["H", 0.6667, 0.1667, 0.2607], ["H", 0.8333, 0.5, 0.2607], ["H", 0.0, 0.8333, 0.2607], ["H", 1.0, 0.3333, 0.2607], ["Hf", 0.0052, 0.3391, 0.6714], ["O", 0.603, 0.1146, 0.9138], ["Ga", 0.5094, 0.6803, 0.9437], ["O", 0.1762, 0.8499, 0.8522], ["Ga", 0.7555, 0.6544, 0.7267], ["O", 0.0438, 0.6883, 0.9051], ["O", 0.9885, 0.6788, 0.6933], ["Ga", 0.6864, 0.8225, 0.8975], ["O", 0.5172, 0.2908, 0.795], ["O", 0.6527, 0.2, 0.7522], ["O", 0.3504, 0.6237, 0.7521], ["O", 0.1096, 0.6794, 0.7455], ["Hf", 0.2011, 0.7031, 0.9335], ["Ga", 0.1637, 0.997, 0.9454], ["Hf", 0.9815, 0.671, 0.7773], ["Hf", 0.0717, 0.2558, 0.7912], ["Ga", 0.1524, 0.8705, 0.8905], ["O", 0.7451, 0.2604, 0.8142], ["Ga", 0.4768, 0.0454, 0.7309], ["O", 0.0499, 0.5198, 0.9575], ["O", 0.7991, 0.6344, 0.6446], ["O", 0.2714, 0.5917, 0.8466], ["Hf", 0.4042, 0.36, 0.8307], ["O", 0.9928, 0.018, 0.6497], ["O", 0.8086, 0.9904, 0.9132], ["O", 0.0133, 0.0105, 0.9596], ["O", 0.2267, 0.8278, 0.6464], ["Hf", 0.9007, 0.9424, 0.7641], ["O", 0.8307, 0.1434, 0.9585], ["O", 0.8406, 0.3424, 0.6917], ["O", 0.798, 0.6221, 0.9592], ["O", 0.613, 0.6476, 0.9142], ["Ga", 0.3429, 0.5131, 0.6712], ["O", 0.323, 0.8721, 0.7047], ["Hf", 0.8367, 0.8022, 0.8355], ["O", 0.5013, 0.5328, 0.6481], ["O", 0.1359, 0.2982, 0.9602], ["O", 0.9419, 0.7947, 0.7432], ["Ga", 0.7102, 0.1315, 0.7838], ["O", 0.1458, 0.0162, 0.7019], ["Ga", 0.4928, 0.337, 0.7039], ["O", 0.9993, 0.981, 0.8439], ["O", 0.776, 0.5395, 0.7592], ["Ga", 0.5497, 0.1836, 0.8255], ["O", 0.6755, 0.4938, 0.7003], ["O", 0.6461, 0.8412, 0.9618], ["O", 0.9987, 0.1756, 0.6914], ["O", 0.0349, 0.271, 0.9072], ["O", 0.2419, 0.7823, 0.7995], ["O", 0.1731, 0.3444, 0.6476], ["Hf", 0.3803, 0.8281, 0.6667], ["Hf", 0.1409, 0.4117, 0.8712], ["O", 0.833, 0.1757, 0.6477], ["Ga", 0.504, 0.1625, 0.943], ["O", 0.6372, 0.3297, 0.9617], ["O", 0.0641, 0.3757, 0.7622], ["O", 0.1313, 0.0018, 0.9074], ["Ga", 0.5751, 0.6697, 0.7859], ["Ga", 0.1017, 0.4065, 0.9366], ["O", 0.7631, 0.7947, 0.7941], ["O", 0.4514, 0.6976, 0.692], ["O", 0.1629, 0.8327, 0.96], ["O", 0.3418, 0.3515, 0.6913], ["Ga", 0.5012, 0.7466, 0.7294], ["Ga", 0.9021, 0.5654, 0.8811], ["Hf", 0.1667, 0.5366, 0.7374], ["O", 0.5297, 0.1124, 0.8629], ["O", 0.6117, 0.6764, 0.7464], ["Ga", 0.5865, 0.2742, 0.8856], ["O", 0.3311, 0.1296, 0.9614], ["Ga", 0.6363, 0.355, 0.7628], ["O", 0.9834, 0.4892, 0.6461], ["Ga", 0.2618, 0.7532, 0.838], ["Ga", 0.6693, 0.6772, 0.6612], ["O", 0.0364, 0.3164, 0.8295], ["Ga", 0.9155, 0.3907, 0.8279], ["Hf", 0.6621, 0.1705, 0.6719], ["O", 0.4872, 0.2849, 0.916], ["O", 0.5315, 0.0362, 0.8002], ["Hf", 0.3181, 0.1757, 0.7729], ["O", 0.66, 0.0096, 0.6927], ["O", 0.3045, 0.1551, 0.6459], ["O", 0.2806, 0.3293, 0.7938], ["O", 0.3111, 0.8757, 0.9071], ["O", 0.8589, 0.0972, 0.784], ["O", 0.4999, 0.7692, 0.8015], ["O", 0.2025, 0.5442, 0.908], ["Ga", 0.1398, 0.9598, 0.8273], ["O", 0.4965, 0.5151, 0.9604], ["O", 0.4679, 0.3194, 0.7438], ["Hf", 0.1288, 0.8415, 0.715], ["O", 0.3252, 0.6446, 0.6456], ["O", 0.9667, 0.5329, 0.8033], ["O", 0.5172, 0.1762, 0.6998], ["O", 0.553, 0.3377, 0.8496], ["O", 0.5172, 0.0081, 0.6457], ["O", 0.51, 0.9058, 0.7478], ["Hf", 0.1715, 0.1569, 0.6727], ["Hf", 0.844, 0.5157, 0.6718], ["O", 0.3158, 0.0164, 0.7512], ["O", 0.345, 0.6752, 0.9586], ["O", 0.6695, 0.792, 0.8576], ["O", 0.2805, 0.3566, 0.8606], ["O", 0.5189, 0.5654, 0.8206], ["O", 0.6928, 0.8452, 0.6471], ["O", 0.8639, 0.6651, 0.8549], ["O", 0.1, 0.0988, 0.7706], ["O", 0.5379, 0.8442, 0.9113], ["O", 0.0091, 0.835, 0.8007], ["Ga", 0.4827, 0.7101, 0.8406], ["O", 0.7413, 0.4473, 0.8999], ["Hf", 0.8217, 0.9792, 0.6845], ["Ga", 0.6601, 0.0042, 0.9394], ["Ga", 0.4866, 0.9583, 0.8879], ["O", 0.835, 0.9692, 0.7285], ["O", 0.2993, 0.1162, 0.8166], ["O", 0.5158, 0.0142, 0.9623], ["Hf", 0.6449, 0.4897, 0.9352], ["Ga", 0.9619, 0.1175, 0.9349], ["O", 0.6781, 0.3349, 0.6474], ["Ga", 0.4172, 0.8612, 0.7843], ["O", 0.9697, 0.4567, 0.8648], ["O", 0.4423, 0.8465, 0.8541], ["O", 0.1697, 0.4837, 0.6963], ["O", 0.7585, 0.7653, 0.6946]]}, "definitions": "The barrier for holes is the channel's valence edge less the insulator's, and that for electrons is the insulator's conduction edge less the channel's. By our own rule, the glass's valence edge passes over one filled level for every 20 anions, which in oxides usually puts it 0.2 to 0.7 eV under the highest, and with nitrogen can put it further. Its conduction edge passes over up to as many empty levels that are spread over fewer than ten atoms.", "run_times": ["r²SCAN and HSE06 on the channel's crystal (4 atoms): 11 s on 16 vCPUs (Intel Xeon).", "melt, quench and vibrations of the glass with PET-MAD, 6 runs (108 atoms): 5,828 to 6,264 s each on 4 vCPUs (AMD EPYC).", "r²SCAN relaxation of the glass in the DFT code, 6 runs (108 atoms): 236 to 1,474 s each on 16 vCPUs (AMD EPYC, Intel Xeon).", "levels of the glass in the DFT code, once with HSE06 and twice with dielectric-dependent PBE0, 6 runs (108 atoms): 441 to 980 s each on 16 vCPUs (AMD EPYC, Intel Xeon).", "melt and quench of the insulator on the channel with PET-MAD, 10 runs (293 atoms): 971 to 2,574 s each on 16 vCPUs (AMD EPYC, Intel Xeon).", "r²SCAN relaxation of the stack in the DFT code, 10 runs (383 atoms): 378 to 1,233 s each on 16 vCPUs (AMD EPYC, Intel Xeon)."]}